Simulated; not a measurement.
{"formula": "Mn2RhGe", "space_group": "F-43m", "property": "magnetic moments under pressure", "method": {"name": "r²SCAN, from cells of slightly less and more volume with the shape and atoms relaxed, at 0 K", "program": "dft", "known_error": "In our tests of r²SCAN on three strongly magnetic metals, the net moment's fall with pressure was within 12% of the measured one in two of them, but three times too small in YFe₂, and in 29 crystals whose d ln m/d ln V was 1 or more, another meta-GGA found no magnetic order in half, and typically differed by a factor of two in the rest."}, "notes": ["r²SCAN can give V, Cr or Mn moments that are too large, or that the real metal lacks, and may then make it far too soft. In one test, on ten metals in which a third or more of the atoms were of those elements and had at least 1 μB, three bulk moduli were 24 to 43% below the measured ones, and the rest within 18%.", "The remaining notes are on the crystal's structure and ground state.", "r²SCAN can give a metal moments that are too large, or that the real one lacks, and can choose the wrong order.", "r²SCAN's large moments on Mn made several metals' volumes over 5% too large in our tests."], "caution": "Some of these results are doubtful; see the notes after them.", "structure": {"cell": {"a": 6.07}, "sites": [["Mn", "4a", 0, 0, 0], ["Mn", "4c", 0.25, 0.25, 0.25], ["Rh", "4b", 0.5, 0.5, 0.5], ["Ge", "4d", 0.75, 0.75, 0.75]], "relaxed_in": "r²SCAN", "starting_structure": "a calculated one from the Open Quantum Materials Database"}, "values": {"log_moment_slope_with_log_volume": 0.65, "hydrostatic_bulk_modulus_GPa": 139}, "ground_state": {"method": "r²SCAN", "program": "dft", "energy_above_hull_meV_per_atom": 72, "magnetic_order": "ferrimagnetic", "kind_of_order_is_decided_in_this_method": false}, "notes_on_the_results": {"notes": ["With 2% less and more volume (steps of 0.02 in ln V), and the shape and atoms relaxed, in the same magnetic order, the pressure changes by +2.92 and −2.66 GPa, which is a bulk modulus of 139 GPa.", "The integral of the spin density's size, which is 2.00 μB per atom, changes by −1.33% when squeezed and by +1.27% when stretched, so d ln m/d ln V is 0.65. The net moment changes by +0.023 and −0.021 μB per formula unit.", "In this method a strain lowers the structure's energy, so it is mechanically unstable, and these results are for it with its symmetry kept.", "The remaining notes are on the crystal's structure and ground state.", "The magnetic order is undecided, since the lowest states are too close to rank with confidence."]}, "run_times": {"this_property": ["r²SCAN relaxation in a fixed cell, 3 runs (4 atoms, 16×16×16 k-mesh, spin-polarised, 1 step): 12 s each on 16 vCPUs (Intel Xeon), summing to 36 s."]}}